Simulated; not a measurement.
{"formula": "K2Cu2PaS4", "space_group": "C2/m", "property": "electric field gradients and quadrupole couplings", "method": {"name": "r²SCAN", "program": "dft", "known_error": "In our tests on 74 crystals, none a known magnet or with a U, 83 quadrupole couplings lay typically 10% from the measured ones, but small ones can be far off, and in four salts with nearly degenerate d orbitals Fe's Mössbauer splittings were mostly 1.6 to 3 times too large."}, "notes": ["The gradients are for atoms at rest. Vzz is the tensor's principal value of largest size. A coupling is the size of eQVzz/h, for the isotope's tabulated quadrupole moment Q (Stone, IAEA, INDC(NDS)-0833, 2021). A site's number counts its element's sites in the structure's order.", "Spin–orbit coupling is left out, which can move the gradients at and beside Pa. In our tests it moved some heavy elements' by next to nothing, and Bi's in Bi₂Se₃ by over half.", "The gradients are those of the magnetic state, whose order, uneven filling of the orbitals or slight distortion can give a site a gradient or an asymmetry that the structure's symmetry forbids. Where it makes a site's atoms differ, the largest is given. An NQR line leaves out the hyperfine field of that order, which would split it.", "The remaining notes are on the crystal's structure and ground state.", "Few compounds of Pa have been made, so a missing competing phase is likelier than usual.", "A partly filled 5f shell has several states in r²SCAN, and a calculation can end in one that is up to 0.1 eV per atom above the lowest, with another gap and another ranking of the magnetic orders.", "r²SCAN puts the filled 5f levels of protactinium too high and the empty ones too low, so the real gap may be much wider than r²SCAN's.", "The ground state's two gaps alone don't show whether spin–orbit coupling has inverted the bands.", "r²SCAN can choose the wrong magnetic order, or give one to a crystal that really has none."], "caution": "Some of these results are doubtful; see the notes after them.", "values": {"sites": {"K": {"Vzz_1e21_V_per_m2": -1.06, "asymmetry": 0.13, "isotope": "39K", "quadrupole_coupling_size_MHz": 1.55, "highest_NQR_line_MHz": 0.778}, "Cu": {"Vzz_1e21_V_per_m2": 1.56, "asymmetry": 0.7, "Vzz_axis": "at 37° to its shortest bond (to S)", "isotope": "63Cu", "quadrupole_coupling_size_MHz": 8.29, "highest_NQR_line_MHz": 4.47}, "Pa": {"Vzz_1e21_V_per_m2": null}, "S1": {"Vzz_1e21_V_per_m2": -5.12, "asymmetry": 0.31, "isotope": "33S", "quadrupole_coupling_size_MHz": 8.59, "highest_NQR_line_MHz": 4.36}, "S2": {"Vzz_1e21_V_per_m2": 5.24, "asymmetry": 0.27, "isotope": "33S", "quadrupole_coupling_size_MHz": 8.79, "highest_NQR_line_MHz": 4.45}}}, "structure": {"cell": {"a": 14.376, "b": 3.881, "c": 7.659, "beta": 110.23}, "sites": [["K", "4i", 0.1343, 0, 0.5617], ["Cu", "4i", 0.3189, 0, 0.0152], ["Pa", "2a", 0, 0, 0], ["S", "4i", 0.2006, 0, 0.1726], ["S", "4i", 0.477, 0, 0.2368]], "relaxed_in": "r²SCAN", "starting_structure": "a calculated one from the Alexandria database"}, "ground_state": {"method": "r²SCAN", "program": "dft", "energy_above_hull_meV_per_atom": 29, "magnetic_order": "antiferromagnetic"}, "notes_on_the_results": {"notes": ["In 10²¹ V/m², Vzz comes out as +17.8 (asymmetry 0.83) at Pa. That isn't given as a value, since the f shell may be partly filled, and this calculation can't be relied on for which of its orbitals are filled.", "By Löwdin's projections, Cu's d orbitals hold 9.78 electrons, and dxy + dx²−y² − (dxz + dyz)/2 − dz² is +0.03, with z along the axis of Vzz. These counts move charge from anions to cations, so they compare only between sites with like neighbours, and to about 0.03 electron. A positive imbalance makes Vzz more positive, but uneven p orbitals, which aren't counted, often outweigh it.", "Where the asymmetry is near 1, Vzz's sign and axis say little.", "The remaining notes are on the crystal's structure and ground state.", "The ground state's moments on protactinium are the spins alone, without the orbital moments that spin–orbit coupling brings. The real moments on protactinium, and their order, may be quite different, or they may vanish."]}, "run_times": {"this_property": ["r²SCAN single point with electric field gradients (18 atoms, 300 k-points, spin-polarised): 71 s on 16 vCPUs (Intel Xeon).", "r²SCAN single point (18 atoms, 300 k-points, spin-polarised): 2.4 min on 16 vCPUs (Intel Xeon).", "Together these used 57 vCPU-minutes."]}}